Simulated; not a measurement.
{"formula": "NiPt12O16", "space_group": "P-1", "property": "band gap", "method": {"name": "HSE06, without phonons or spin–orbit coupling", "program": "dft", "known_error": "In our tests HSE06 left no gap in two magnets that are measured to have one of about 1 eV or more."}, "notes": ["The calculation keeps the crystal's symmetry, so it could miss a gap that needs orbitals or charges to order, or atoms to pair.", "The remaining notes are on the crystal's structure and ground state.", "r²SCAN+U can choose the wrong magnetic order, or give one to a crystal that really has none.", "With a U, an order of the d orbitals can distort a crystal far more than it really does."], "caution": "The crystal's structure or ground state is in some doubt; see the notes after the results.", "structure": {"cell": {"a": 5.609, "b": 5.639, "c": 11.213, "alpha": 89.55, "beta": 89.46, "gamma": 89.49}, "sites": [["Ni", "1a", 0, 0, 0], ["Pt", "2i", 0.0041, 0.4998, 0.6256], ["Pt", "2i", 0.0108, 0.5145, 0.1251], ["Pt", "2i", 0.2459, 0.9981, 0.7512], ["Pt", "2i", 0.253, 0.0144, 0.2567], ["Pt", "2i", 0.4917, 0.7493, 0.9954], ["Pt", "2i", 0.495, 0.7494, 0.4968], ["O", "2i", 0.2049, 0.7656, 0.8871], ["O", "2i", 0.228, 0.2208, 0.8953], ["O", "2i", 0.2277, 0.7978, 0.1156], ["O", "2i", 0.2405, 0.7526, 0.3757], ["O", "2i", 0.2433, 0.2461, 0.3867], ["O", "2i", 0.2498, 0.753, 0.6255], ["O", "2i", 0.2695, 0.2637, 0.6355], ["O", "2i", 0.2804, 0.2857, 0.1413]], "relaxed_in": "r²SCAN+U (U = 2.4 eV on Ni)", "starting_structure": "a calculated one from the Alexandria database"}, "values": {"band_gap_eV": 0.0, "sizes_of_the_largest_moments_within_atomic_spheres_μB": {"Ni": 1.71, "Pt": 0.12}}, "ground_state": {"method": "r²SCAN+U", "program": "dft", "energy_above_hull_meV_per_atom": 0, "band_gap_eV": 0.0, "band_gap_with_spin_orbit_eV": 0.0, "magnetic_order": "ferromagnetic", "kind_of_order_is_decided_in_this_method": false}, "notes_on_the_results": {"notes": ["Neither spin has a gap at the Fermi level in HSE06.", "The remaining notes are on the crystal's structure and ground state.", "The crystal's relaxation moved far from the starting structure.", "The crystal's relaxation began in space group Pmmm with 29 atoms in the primitive cell, and didn't keep that symmetry.", "The magnetic order is undecided, since the lowest states are too close to rank with confidence.", "The crystal comes out as a metal with its U, which suits insulators: a U favours moments, and an order of charges or orbitals that would open a gap can be missed."]}, "run_times": {"this_property": ["HSE06 single point with band energies, 2 runs (29 atoms, 50 k-points, bands at 10 k-points, spin-polarised): 2.5 to 5.2 min each on 32 vCPUs.", "PBEsol+U single point, 2 runs (29 atoms, 8 k-points, spin-polarised): 42 to 57 s each on 4 vCPUs (Intel Xeon).", "PBEsol+U search for the lowest filling of the orbitals (29 atoms, 8 k-points, spin-polarised, light settings): 2.2 min on 4 vCPUs (Intel Xeon).", "Together these used 4.4 vCPU-hours."]}}